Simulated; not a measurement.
{"step": "Ti(N(CH3)2)2(NH3)(Cp)* → Ti(HN(CH3)2)(N(CH3)2)(NH2)(Cp)*", "abbreviations": {"Cp": "cyclopentadienyl, C5H5"}, "face": "TiN(100)", "about": "Part of a network of reactions for the thermal atomic layer deposition of TiN on itself. The slab was cut from the crystal at rev-vdW-DF2's lattice (a = 4.230 Å), and is 6.4 Å thick, with its lowest 50% of atoms held and N and Ti outermost. In rev-vdW-DF2 it had the lowest surface energy of 6 endings with the film's own formula, of 6 low-index faces that aren't polar, each in its smallest cell. In rev-vdW-DF2's tests of this slab with Cl, CO and an adatom, a finer k-mesh than the energies' moved an energy of adsorption by up to 0.03 eV (1.4%), a wider cell (where the site was the same) by 0.010 eV (0.5%), and more held layers by 0.12 eV (6.2%), where the percentages are of those energies' mean size. Its low work function can bring the program's warning of density in the vacuum, but 7.5 Å more vacuum moved the energies of NH₃, NH₂ and Br by under 0.001 eV (0.1% of their binding). Vibrations are taken on a rigid slab, so by the reduced mass the stretch of a bond to one of its N, other than H's, can be a quarter or more too low.", "method": "Plane-wave PAW DFT in our DFT code. rev-vdW-DF2 made the structures and vibrations, from starts that learned potentials proposed, and r²SCAN+rVV10, optB88-vdW and RPBE are single points on those structures. optB88-vdW is close kin to rev-vdW-DF2, so their agreement shows little, and RPBE has no dispersion, so it binds large fragments too weakly. A star marks what is adsorbed. Each fragment is alone in its cell on a clean face, where a film that grows is crowded and rough. Energies are electronic, with no zero-point energy unless they say so. The slab is Ti60N60, with its lowest 60 atoms held, in a cell of 1.34 nm² by 25 Å, with a dipole correction. Its k-mesh is 2×2 shifted for structures and 2×2 shifted for energies, which are extrapolated from a Gaussian smearing of 0.2 eV. Each energy had a search for lower electronic states. rev-vdW-DF2's also tested for a magnet, and the other methods have spin only where it found one. Wavenumbers are with the slab held still, so by the reduced mass the stretch of a bond to one of its atoms is too low, by up to about half where that atom is much the lighter. Reactants and products are each at their lowest found, and apart, from runs that aren't among those timed here. Atoms count as bonded within 1.22 times the sum of their covalent radii plus 0.1 Å, and hollows of different stacking aren't told apart.", "search": "The learned potential PET-MAD began 36 scans and 80 guesses with the bonds half made, and refined the lowest, which it also tried at 24 other places. Another learned potential climbed from 32 copies of the lowest tops. DFT tried 4 of the lowest paths, and a lower one may exist. Moves between sites and conformers are taken to be faster than the step. One calculator jumped between all these structures, which is the likely cause of any warning on its trajectory's energy.", "known_errors": ["Against 15 barriers of small molecules on Ru, Rh, Ir and NiAl, derived from measurements (three are those of functionals that match molecular beams, one of them RPBE), the mean absolute error was 0.41 eV (46% of the mean size) in rev-vdW-DF2, 0.50 (55%) in r²SCAN+rVV10, 0.35 (39%) in optB88-vdW and 0.16 (18%) in RPBE. On average rev-vdW-DF2 put the 7 from the gas 0.56 eV (77%) too low, the 5 splittings on the surface 0.29 eV (31%) too low and the 3 recombinations 0.28 eV (22%) too high. In rev-vdW-DF2, 29 differences between them of over 0.2 eV (0.87 on average) were 58% off, and 86% had the right sign. So rev-vdW-DF2 missed our pass mark (0.2 eV and 25%, with differences under 50% off and 85% right in sign). RPBE met it. Trends between faces are barely tested. No measured case had a halogen, a precursor or a large ligand, or was on Mo or a silicide.", "In all 26 whole reactions that were checked against tabulated enthalpies (of metal halides, carbonyls and RuO₄), all four methods put the way from the gaseous precursor to the film too far uphill, by a mean 1.6 to 1.9 eV a molecule (47% to 57% of the mean size). Their spread doesn't show this error, and how it's shared among the steps is unknown.", "A random 162 steps were searched again on PET-MAD alone, about three times as hard and from another seed. In rev-vdW-DF2 its top was over 0.1 eV lower (about 14% of a typical barrier) in 24, and that much higher in 11. Only 10 of the lower ones were converged saddles that lead to the products, and those were at most 0.5 eV lower.", "As a test of the program alone, VASP made r²SCAN+rVV10 single points on the same structures for 1099 steps of smaller fragments without spin. Its barriers differed from our DFT code's by a mean 0.004 eV (0.6% of their mean size), and by at most 0.03."], "outcome": "On the lowest proposed path DFT couldn't converge this step's saddle, so the barrier is only an estimate, which may be too high or too low. The top is no stationary point: DFT relaxed it with its reacting coordinates held where PET-MAD's path was highest, and with springs on any other bond within the adsorbate that was about to part. Its distances from the slab were held too, as a first relaxation slid away from that point or was otherwise unsound. ", "reaction_energy_eV": {"rev-vdW-DF2": -0.12, "r²SCAN+rVV10": -0.19, "optB88-vdW": -0.13, "RPBE": -0.19, "range": "0.07 eV, 44% of their mean size (0.07 eV without RPBE)", "signs": "agree"}, "in_rev-vdW-DF2": {"apart": {"Ti(N(CH3)2)2(NH3)(Cp)*": "Ti to 1 N and 4 Ti; N to 1 Ti (×2)", "Ti(HN(CH3)2)(N(CH3)2)(NH2)(Cp)*": "Ti to 1 N and 4 Ti; N to 1 Ti (×2)"}, "at_the_top": {"bonds_to_the_slab_Å": {"Ti1–N(s)": [2.0], "Ti1–Ti(s)": [2.94, 2.96, 2.98, 3.22], "N6–Ti(s)": [2.23], "N15–Ti(s)": [2.27]}, "own_bonds_Å": {"Ti1–N6": 2.16, "C2–N6": 1.47, "N6–C7": 1.47, "Ti1–N15": 2.5, "C11–N15": 1.47, "N15–C16": 1.49, "Ti1–C22": 2.36, "C20–C22": 1.4, "Ti1–C24": 2.51, "C22–C24": 1.46, "C24–C26": 1.44, "C20–C28": 1.41, "C26–C28": 1.39, "Ti1–N30": 2.11, "Ti1–H33": 2.04, "N15–H33": 1.33, "N30–H33": 1.28}, "bader_charge_e": -0.31, "bader_charges_e": {"Ti1": 1.63, "C2": 0.32, "N6": -1.15, "C7": 0.3, "C11": 0.29, "N15": -1.13, "C16": 0.27, "C20": -0.05, "C22": -0.22, "C24": -0.32, "C26": -0.07, "C28": -0.05, "N30": -1.21}, "work_function_eV": {"clean": 3.18, "with_it": 3.08}, "d_band_centre_of_the_bonded_atoms_when_clean_eV": 0.79, "moment_of_the_cell_μB": 0.62, "largest_move_of_a_slab_atom_Å": 0.18, "wavenumbers_cm-1": "1204i 51 73 84 86 102 116 133 143 149 161 172 191 207 217 228 239 255 259 271 292 296 304 312 320 365 415 425 471 488 501 511 570 580 598 617 646 680 724 792 816 830 864 872 896 974 987 1000 1010 1045 1049 1056 1061 1084 1086 1103 1104 1110 1188 1190 1216 1291 1349 1355 1369 1393 1396 1403 1407 1414 1426 1431 1439 1448 1452 1458 1464 1476 1525 1715 2797 2832 2855 2856 2877 2888 2911 2915 3010 3011 3019 3022 3058 3082 3091 3105 3120 3396 3484"}}, "notes": ["Past the top further bonds part, to give Ti(N(CH3)2)(NH2)(Cp)* + HN(CH3)2*, so the path doesn't end at the equation's products, and any backward rate follows only from detailed balance."], "run_times": ["a search for a fragment's poses with the learned potential PET-MAD (153 atoms): 2,072 s on 16 vCPUs (Intel Xeon).", "a search for a step's saddles with the learned potential PET-MAD (153 atoms): 6,264 s on 16 vCPUs (Intel Xeon).", "rev-vdW-DF2 search for a saddle and its ends in our DFT code, with the learned potential PET-MAD choosing the steps, 2 runs (153 atoms): 15,386 to 19,015 s each on 16 vCPUs (Intel Xeon).", "rev-vdW-DF2 relaxation of a slab in our DFT code (120 atoms): 53 s on 16 vCPUs (AMD EPYC).", "rev-vdW-DF2 single point on a slab in our DFT code, with a search for lower electronic states, 3 runs (120 to 153 atoms): 85 to 1,001 s each on 16 vCPUs (AMD EPYC, Intel Xeon).", "r²SCAN+rVV10 single point on a slab in our DFT code, with a search for lower electronic states, 2 runs (120 to 153 atoms): 297 to 663 s each on 16 vCPUs (AMD EPYC, Intel Xeon).", "optB88-vdW single point on a slab in our DFT code, with a search for lower electronic states, 2 runs (120 to 153 atoms): 63 to 403 s each on 16 vCPUs (AMD EPYC).", "RPBE single point on a slab in our DFT code, with a search for lower electronic states, 2 runs (120 to 153 atoms): 45 to 414 s each on 16 vCPUs (Intel Xeon).", "searches for saddles and their ends with a learned potential, and not DFT (153 atoms): 40 s on one shared H100.", "rev-vdW-DF2 relaxation of a held top in our DFT code, with the learned potential PET-MAD choosing the steps, 2 runs (153 atoms): 374 to 862 s each on 16 vCPUs (Intel Xeon).", "rev-vdW-DF2 force constants of an adsorbate by finite differences in our DFT code, 6 runs (153 atoms): 1,298 to 4,171 s each on 16 vCPUs (AMD EPYC, Intel Xeon)."]}